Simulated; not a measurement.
{"film": "Ru", "face": "Ru(0001)", "precursor": "Ru(C6H6)(tmm)", "co_reactants": ["N2O"], "abbreviations": {"tmm": "trimethylenemethane, C4H6", "C6H6": "benzene, C6H6"}, "about": "A calculated cycle of thermal atomic layer deposition (ALD), in growth on one face of the film itself, so it says nothing of nucleation on another material. Its values are calculated, and use a measurement only where they say so. The precursor and the process may never have been tried, and volatility wasn't calculated. * marks an adsorbed species, (g) a gas and (s) a solid. Formulas show which atoms are joined, and no multiple bonds.", "caveat": "In rev-vdW-DF2's tests of this slab with Cl, CO and an adatom, a finer k-mesh than the energies' moved an energy of adsorption by up to 0.01 eV (0.5%), a wider cell (where the site was the same) by 0.01 eV (0.6%), and more held layers by 0.07 eV (3.3%), where the percentages are of those energies' mean size.", "series": ["Thermal ALD on Ru(0001) with N2O, in which the metal's precursor changes", "Thermal ALD on Ru(0001) from Ru(C6H6)(tmm), in which the co-reactant changes", "Thermal ALD from Ru(C6H6)(tmm) and N2O, in which the film or its face changes"], "conditions": "Ru(C6H6)(tmm) at 10 Pa for 2 s, then N2O at 100 Pa for 10 s, each followed by 5 s in vacuum.", "method": {"slab": "The slab was cut from the crystal at rev-vdW-DF2's lattice (a = 2.711, c = 4.276 Å), and is 6.4 Å thick, with its lowest 50% of atoms held.", "dft": "Plane-wave PAW DFT in our DFT code. Each adsorbed fragment and each step was calculated alone on a slab about 11 to 14 Å wide. Learned potentials proposed poses and paths, and rev-vdW-DF2 gave the structures and the adsorbates' harmonic vibrations. r²SCAN+rVV10, optB88-vdW and RPBE are single points on those. optB88-vdW is close kin to rev-vdW-DF2, so their agreement shows little. RPBE has no dispersion, and can leave a molecule unbound on those structures, which acts as a false barrier to its landing, so its kinetics means little for bulky precursors.", "network": "The steps were listed by rule: the loss of each ligand, the scissions of small fragments, chosen transfers of H and of ligands, and the ways to volatile products. A step outside that list may be faster. A metal complex or silane that any of our cycles doses is taken only in the pose in which it lands, even where a step makes it on the face. Some have a form that is lower by 0.2 to about 2 eV, so such a step can be far too slow. A larger ligand breaks down only by the one or two routes that a rough search with the learned potential PET-MAD found easiest, and takes H in one order. That choice matters: for one Ru precursor, adding other cycles' carbon fragments cut the growth 7 to 600 times, and the precursor's own deposition thousands of times.", "rates": "Harmonic transition-state theory, on the adsorbates' own modes less a saddle's lowest, with those under 50 cm⁻¹ raised to that, and ideal gases with their full entropy. There's no tunnelling, and equivalent paths count once. Diffusion and a molecule's landing in its adsorbed state are assumed to have no barrier. An atom joins or leaves a solid, with no barrier, as a bare adatom. On a flat face a lone one usually lies well above the solid, so the last ligand may leave more easily at a real step or island. A metal atom can also do so with one of the face's O, as at a kink, and in a further run with one halogen. Either can give etching, which may or may not be real. Where DFT's layers of a compound film's own elements, or of Al or Zn, gather into islands, atoms also pass straight between those and the solids, which can speed etching as well as growth, though a step's values are a lone adatom's. Other atoms first have to leave theirs.", "simulation": "Our own mean-field rate equations, with 15 sites a nm² and nothing fitted to measurements, ran from the clean face for up to 100 cycles. Residues can go on building up for thousands, so even a growth that isn't marked as still changing may later fall, or stop. By-products never return, one with a metal, Si or B but no C or H leaves no faster than its vapour pressure in that functional allows (where it isn't also a reactant, and the calculated solids and 100 Pa of O2 can make it up; RPBE's is often many powers of ten above the others', and can give false etching), and the face keeps its structure. In a cycle, residues stay on top and block the face, and a solid that their chemical potentials favour is only noted. The precursor was also run by itself, on the steps that all its cycles on this face share, and once more with its metal's carbides, nitrides, oxides and phosphides free to grow and one atomic layer of the film within reach. Any carbon of its own can also become graphite, with no barrier, in a third such run, and in no other. In those three its own O, and its N except on a nitride, are crowded as its other fragments are. No other solid has a surface of its own, so the model can miss the growth of an oxide that ends a real window. The cycles ended sooner only where they repeated exactly, or were very slow to integrate. Any others are marked as still changing if their deposit varied by over 5% plus 0.005 atoms a nm² in the last 30, unless they swing. A swing's mean can depend on the time steps. Bare foreign adatoms that are under 1e-20 a site name no solid, unless the face also holds islands of them, or bare carbon chains.", "crowding": "A fragment's binding weakens as in DFT's layers of it, or of one with the same two or more atoms other than H, and steeply beyond the densest, which a small cell can make too sharp for a large ligand. Any other, and NH3, is raised by the layer's spreading pressure times its van der Waals footprint, and if it's volatile by at most its binding. Any attraction in DFT's layers is left out, unless single atoms gather into islands. A gas with a calculated vapour pressure counts as volatile above 1e-4 Pa, a sharp switch that can itself start or stop the growth. Only this cycle's own layers lend their curves, so another cycle on this face may crowd the same fragment differently. A molecule that may lie on top of the layer takes almost no room, so one that evaporates slowly can pile up past a layer. A metal complex's saddle is raised as its reactants are, and any other by the mean of its two sides. There are no hydrogen bonds between unlike species, so NH3 and H2O are hindered too much. In 5678 of our rev-vdW-DF2 calculations of a fragment or a saddle in a layer of another, made after this rule was chosen, the mean rise was 0.52 eV, and 0.80 eV by this rule, whose mean error was 0.50 eV (77% of the rises' mean size). 40% of those layers were of O, CO, Cl or F, and 75% on pure metals. A full layer can jam, since a step's products need their whole size in it, which can give a false lack of growth. Growth can be very sensitive to those sizes: making one residue 7% smaller cut one cycle's a hundredfold, and giving fragments that differ only in H their own sizes, in place of one, moved some onsets by over 200 K, in several functionals alike. The model also assumes that H crowds only H, that bare metal atoms crowd only each other, that a co-reactant's own O, N, halogen, Si, B, Al or Zn species crowd only each other (but for O beside a halide or oxide precursor), and that all the rest crowd each other. In DFT's layers those groups do crowd each other. The assumption stands in for a real layer's defects and for reactions on top of it, so the groups' amounts can add up to more than a real face holds. One further run has a single group. Where a layer was calculated in two cells, and its lone fragment binds more strongly in the wider one than in the narrower, that gain is left out, as is any smaller repulsion."}, "checks_against_measurements": ["This model missed our pass mark against published processes (70% of each outcome right, and temperatures within 50 K, better than guessing their median and 75% in order). So did an earlier version, whose cases guided its changes. It ran at its own doses, on flat faces, and is fitted to no case, but wasn't built blind to any. Growth counted, self-limited or not, at any temperature that the paper tried, unless one foreign solid stayed favoured. The figures are rev-vdW-DF2's. Its new cases are too few for a pass. Of 6 processes that grew the metal, it grew it in 3, but all of those are just old cases with one more dose. In 6 that grew an oxide or a nitride, it grew no metal, but nothing else either. For 7 precursors, its temperatures of decomposition were a mean 219 K from the published ones (42% of the absolute temperature; +162 K with its sign), or 120 K (23%; +40 K) if their carbon can become graphite, against 85 K for guessing their median. Many of the published ones are only upper bounds, and one is disputed. On the old cases, which are no test of the changes, it grew the metal in 19 of the 24 that did (RPBE in 4, and rev-vdW-DF2 in 2 if every adsorbate crowds every other), and wrongly in 3 of the 11 that didn't. It was off by 78 K (16%; +58 K) in 18 lowest reported temperatures of growth, against 47 K for guessing, and by 267 K (50%; +255 K) in 8 of decomposition, or 126 K (24%; +37 K) with graphite, against 86 K. Temperatures outside 50 to 650 °C count as those ends, and without graphite 9 of the 15 precursors didn't decompose below 650 °C. Most of the processes that grew the metal burn the ligands of Ru, Rh or Ir, and none confirms the model's growth from a chloride, or of a silicide or an aluminide.", "Against the tabulated enthalpies of 26 whole reactions of 12 precursors (halides, carbonyls and RuO₄), for each molecule of precursor, the mean absolute error was 1.57 eV (47% of the mean size) in rev-vdW-DF2, 1.59 (47%) in r²SCAN+rVV10, 1.94 (57%) in optB88-vdW and 1.76 (52%) in RPBE. Every one was too far uphill in every method, so the methods' spread doesn't show this error. VASP repeated three of them in all but RPBE, and was a further 0.05 to 0.36 eV uphill (2% to 13% of the error). In rev-vdW-DF2, 93 differences between them of over 0.3 eV (5.1 on average) were 15% off, and 95% had the right sign. So rev-vdW-DF2 missed our pass mark (0.5 eV and 15%). For 3 that burn two precursors' ligands, the mean absolute error was 5.53 eV (8.9% of the mean size) in rev-vdW-DF2, 4.46 (7.1%) in r²SCAN+rVV10, 5.67 (9.1%) in optB88-vdW and 4.88 (7.8%) in RPBE. So rev-vdW-DF2 missed our pass mark (the same).", "Against 15 barriers of small molecules on Ru, Rh, Ir and NiAl, derived from measurements (three are those of functionals that match molecular beams, one of them RPBE), the mean absolute error was 0.41 eV (46% of the mean size) in rev-vdW-DF2, 0.50 (55%) in r²SCAN+rVV10, 0.35 (39%) in optB88-vdW and 0.16 (18%) in RPBE. On average rev-vdW-DF2 put the 7 from the gas 0.56 eV (77%) too low, the 5 splittings on the surface 0.29 eV (31%) too low and the 3 recombinations 0.28 eV (22%) too high. In rev-vdW-DF2, 29 differences between them of over 0.2 eV (0.87 on average) were 58% off, and 86% had the right sign. So rev-vdW-DF2 missed our pass mark (0.2 eV and 25%, with differences under 50% off and 85% right in sign). RPBE met it. Trends between faces are barely tested. No measured case had a halogen, a precursor or a large ligand, or was on Mo or a silicide.", "Against 9 binding energies of H, O and small molecules on Ru, Rh and Ir, derived from measurements, the mean absolute error was 0.33 eV (29% of the mean size) in rev-vdW-DF2, 0.49 (43%) in r²SCAN+rVV10, 0.33 (29%) in optB88-vdW and 0.29 (25%) in RPBE. In rev-vdW-DF2, all of them were too strong. RPBE's error is mostly that of NH₃ and two alkanes, which it binds too weakly or not at all. In rev-vdW-DF2, 7 differences between them of over 0.2 eV (0.61 on average) were 25% off, and 100% had the right sign. So rev-vdW-DF2 missed our pass mark (0.2 eV and 25%, with differences under 50% off and 85% right in sign). Trends between faces are barely tested. No measured case had a halogen, a precursor or a large ligand, or was on Mo or a compound."], "this_network": {"fragments": 115, "steps": {"with a saddle": 186, "with no saddle on their lowest proposed path": 3, "with an estimated top": 4}, "layers": 18}, "how_steps_are_given": "Each functional's list is the reaction energy and the barrier (electronic, in eV), and log10 of the rate constant per second at 200, 300 and 400 °C. All are for the bare face, and count from reactants that lie apart, so crowding changes them. A rate is the constant times each reactant's coverage, and a landing's is for one site at its dose's pressure. The bonds and the prefactor are rev-vdW-DF2's, and the prefactor goes with the electronic barrier at 300 °C. The lists of fastest steps rank only scissions, chosen transfers and desorption, and not additions or most other reverse steps, which may be faster.", "cycle": {"simulation": "rev-vdW-DF2's at 350 °C", "outcome": "self-limited growth", "its last cycle's balance for each Ru atom, to two figures, without traces but with side reactions, which an endless supply of gas can make huge": "Ru(C6H6)(tmm)(g) + 8.4 N2O(g) → Ru(s) + 0.92 C6H6(g) + 3.9 CO2(g) + 0.079 HCN(g) + 0.56 CO(g) + 3.1 H2(g) + 8.4 N2(g) + 0.076 NO(g) + 0.09 H2O(g)", "route": "One closed route along that cycle's net flows, for one unit of Ru. Others run beside it, so its net reaction needn't be the balance.", "net": {"reaction": "Ru(C6H6)(tmm)(g) + 8 N2O(g) → Ru(s) + C6H6(g) + 4 CO2(g) + 3 H2(g) + 8 N2(g)", "electronic energy, and free energy at 200, 300 and 400 °C with each gas at 1 bar, in eV": {"rev-vdW-DF2": [-19.57, -25.07, -26.04, -27.02], "r²SCAN+rVV10": [-20.24, -25.74, -26.7, -27.69], "optB88-vdW": [-20.42, -25.92, -26.88, -27.87], "RPBE": [-20.36, -25.86, -26.83, -27.81]}, "agreement": "The functionals agree on the sign at 300 °C, where they differ by up to 0.84 eV, or 3% of its mean size.", "by_other_methods": {"about": "Enthalpy at 298 K, partly from measurement. The gases and the solid's free atoms are in each method, in Gaussians, with rev-vdW-DF2's vibrations. The atoms condense by their elements' measured enthalpies of sublimation (CRC Handbook, 2000), and a compound forms from its elements in rev-vdW-DF2. It has no spin–orbit coupling, whose lowering of a heavy atom would put deposition further downhill. No rate or simulation uses it. Against the tabulated enthalpies of 12 reductions of gaseous halides and oxides by H₂, the mean absolute error was 0.46 eV (20% of the mean size) in ωB97M-V, 0.55 (23%) in ωB97M(2) and 0.35 (15%) in CCSD(T). So ωB97M-V missed our pass mark (0.5 eV and 15%). On the 26 reactions by which the slabs' methods were checked, the mean absolute error was 0.72 eV (21% of the mean size) in ωB97M-V, 0.85 (25%) in ωB97M(2) and 0.32 (9.4%) in CCSD(T). On the 3 that burn ligands, the mean absolute error was 1.68 eV (2.7% of the mean size) in ωB97M-V, 1.68 (2.7%) in ωB97M(2) and 0.32 (2.1%) in CCSD(T) (on the 1 that gave a value). No scored case had Rh or Ir.", "enthalpy_at_25_°C_eV": {"CCSD(T)": -25.43, "ωB97M-V": -25.99, "ωB97M(2)": -24.82}}}, "doses": [{"dose": "Ru(C6H6)(tmm)", "sum": "Ru(C6H6)(tmm)(g) → Ru(s) + C6H6(g) + 1/2 CHCCHCC* + 1/2 CCHC* + 9/4 H2(g)", "steps": [{"step": "Ru(C6H6)(tmm)(g) → Ru(C6H6)(tmm)*", "rev-vdW-DF2": [-1.74, 0.0, 3.7, 3.7, 3.6], "r²SCAN+rVV10": [-2.09, 0.0, 3.7, 3.7, 3.6], "optB88-vdW": [-1.64, 0.0, 3.7, 3.7, 3.6], "RPBE": [0.19, 0.19, -2.0, -1.5, -1.1]}, {"step": "Ru(C6H6)(tmm)* → Ru(CH2C(CH)CH2)(C6H6)* + H*", "rev-vdW-DF2": [-2.59, 0.62, 7.4, 8.3, 8.9], "r²SCAN+rVV10": [-2.74, 0.66, 7.0, 7.9, 8.6], "optB88-vdW": [-2.54, 0.66, 7.0, 7.9, 8.6], "RPBE": [-2.11, 0.4, 9.7, 10.2, 10.5], "bonds_at_the_saddle": "C–H 1.51 Å", "log10_prefactor": 13.7}, {"step": "Ru(CH2C(CH)CH2)(C6H6)* → Ru(C6H6)* + CH2C(CH)CH2*", "rev-vdW-DF2": [0.04, 0.33, 9.6, 10.2, 10.6], "r²SCAN+rVV10": [-0.04, 0.32, 9.6, 10.2, 10.6], "optB88-vdW": [0.05, 0.33, 9.6, 10.2, 10.6], "RPBE": [-0.12, 0.29, 10.0, 10.5, 10.9], "bonds_at_the_saddle": "Ru–C 2.75 Å", "log10_prefactor": 13.1}, {"step": "Ru(C6H6)* → Ru* + C6H6*", "note": "Its top is the highest of several saddles.", "rev-vdW-DF2": [-0.42, 0.63, 5.4, 6.4, 7.1], "r²SCAN+rVV10": [-0.5, 0.64, 5.3, 6.4, 7.1], "optB88-vdW": [-0.25, 0.75, 4.1, 5.3, 6.2], "RPBE": [0.34, 1.38, -2.7, -0.2, 1.5], "bonds_at_the_saddle": "Ru–C 2.63 Å", "log10_prefactor": 11.9}, {"step": "C6H6* → C6H6(g)", "rev-vdW-DF2": [2.45, 2.45, -9.6, -5.1, -1.9], "r²SCAN+rVV10": [2.83, 2.83, -13.7, -8.5, -4.8], "optB88-vdW": [2.2, 2.2, -7.0, -2.9, -0.1], "RPBE": [0.64, 0.64, 9.6, 10.8, 11.6], "log10_prefactor": 16.4}, {"step": "CH2C(CH)CH2* → CH2C(C)CH2* + H*", "rev-vdW-DF2": [-0.33, 0.27, 11.1, 11.5, 11.8], "r²SCAN+rVV10": [-0.38, 0.26, 11.2, 11.6, 11.8], "optB88-vdW": [-0.29, 0.3, 10.7, 11.2, 11.5], "RPBE": [-0.29, 0.3, 10.7, 11.2, 11.5], "bonds_at_the_saddle": "C–H 1.59 Å", "log10_prefactor": 13.8}, {"step": "CH2C(C)CH2* → CH2C(C)CH* + H*", "rev-vdW-DF2": [0.1, 0.64, 7.6, 8.6, 9.3], "r²SCAN+rVV10": [0.06, 0.63, 7.7, 8.7, 9.4], "optB88-vdW": [0.21, 0.74, 6.5, 7.7, 8.5], "RPBE": [0.19, 0.72, 6.8, 7.9, 8.7], "bonds_at_the_saddle": "C–H 1.65 Å", "log10_prefactor": 14.2}, {"step": "CH2C(C)CH* → CH2C(C)C* + H*", "rev-vdW-DF2": [0.2, 0.74, 6.7, 7.8, 8.6], "r²SCAN+rVV10": [0.14, 0.72, 6.9, 8.0, 8.8], "optB88-vdW": [0.31, 0.85, 5.5, 6.8, 7.8], "RPBE": [0.33, 0.88, 5.2, 6.6, 7.6], "bonds_at_the_saddle": "C–H 1.65 Å", "log10_prefactor": 14.3}, {"step": "CH2C(C)C* → CH2CC* + C*", "rev-vdW-DF2": [-0.64, 0.5, 8.3, 9.3, 9.9], "r²SCAN+rVV10": [-0.77, 0.55, 7.8, 8.8, 9.5], "optB88-vdW": [-0.68, 0.42, 9.2, 10.0, 10.5], "RPBE": [-0.7, 0.29, 10.6, 11.1, 11.5], "bonds_at_the_saddle": "C–C 1.89 Å", "log10_prefactor": 13.7}, {"step": "CH2CC* → CHCC* + H*", "rev-vdW-DF2": [-0.01, 0.69, 6.7, 7.8, 8.6], "r²SCAN+rVV10": [-0.09, 0.67, 7.0, 8.0, 8.8], "optB88-vdW": [0.07, 0.77, 5.9, 7.1, 8.0], "RPBE": [0.12, 0.8, 5.5, 6.8, 7.8], "bonds_at_the_saddle": "C–H 1.55 Å", "log10_prefactor": 13.9}, {"step": "CHCC* → C2* + CH*", "times": "1/2", "rev-vdW-DF2": [-0.22, 1.0, 2.4, 4.2, 5.4], "r²SCAN+rVV10": [-0.32, 1.02, 2.2, 4.0, 5.3], "optB88-vdW": [-0.2, 1.01, 2.3, 4.1, 5.4], "RPBE": [-0.18, 1.01, 2.3, 4.1, 5.4], "bonds_at_the_saddle": "C–C 2.40 Å", "log10_prefactor": 13.0}, {"step": "CHCC* + C* → CCHCC*", "times": "1/2", "rev-vdW-DF2": [0.09, 1.17, 0.6, 2.7, 4.3], "r²SCAN+rVV10": [0.23, 1.35, -1.3, 1.2, 3.0], "optB88-vdW": [0.09, 1.16, 0.7, 2.8, 4.3], "RPBE": [0.04, 1.15, 0.9, 3.0, 4.5], "bonds_at_the_saddle": "C–C 2.04 Å", "log10_prefactor": 13.0}, {"step": "CCHCC* + CH* → CHCCHCC*", "times": "1/2", "rev-vdW-DF2": [-0.07, 1.15, 0.9, 3.0, 4.5], "r²SCAN+rVV10": [0.01, 1.26, -0.2, 2.1, 3.7], "optB88-vdW": [-0.07, 1.18, 0.6, 2.8, 4.3], "RPBE": [-0.09, 1.15, 0.9, 3.1, 4.6], "bonds_at_the_saddle": "C–C 2.03 Å", "log10_prefactor": 13.2}, {"step": "C2* + H* → CHC*", "times": "1/2", "rev-vdW-DF2": [-0.48, 0.82, 4.7, 6.3, 7.4], "r²SCAN+rVV10": [-0.42, 0.89, 4.1, 5.7, 6.9], "optB88-vdW": [-0.52, 0.83, 4.7, 6.3, 7.3], "RPBE": [-0.55, 0.82, 4.8, 6.3, 7.4], "bonds_at_the_saddle": "C–H 1.60 Å", "log10_prefactor": 13.5}, {"step": "CHC* + C* → CCHC*", "times": "1/2", "rev-vdW-DF2": [0.33, 1.23, 0.0, 2.3, 3.9], "r²SCAN+rVV10": [0.47, 1.34, -1.1, 1.4, 3.1], "optB88-vdW": [0.3, 1.25, -0.1, 2.2, 3.8], "RPBE": [0.27, 1.23, 0.1, 2.3, 3.9], "bonds_at_the_saddle": "C–C 1.90 Å", "log10_prefactor": 13.1}, {"step": "2 H* → H2*, with no saddle by assumption", "times": "9/4", "note": "Many starts of H2* fell apart as they relaxed on the learned potential PET-MAD, so the simulation lets it split and rejoin with no saddle, beside any path that has one. DFT didn't test that.", "reaction_energy_eV": {"r²SCAN+rVV10": 0.77, "optB88-vdW": 0.67, "RPBE": 0.66}}, {"step": "H2* → H2(g)", "times": "9/4", "rev-vdW-DF2": [0.52, 0.52, 9.1, 9.9, 10.5], "r²SCAN+rVV10": [0.69, 0.69, 7.3, 8.5, 9.3], "optB88-vdW": [0.44, 0.44, 9.9, 10.6, 11.1], "RPBE": [0.28, 0.28, 11.6, 12.0, 12.3], "log10_prefactor": 14.5}, {"step": "Ru* → Ru(s)", "reaction_energy_eV": {"rev-vdW-DF2": -1.34, "r²SCAN+rVV10": -1.37, "optB88-vdW": -1.26, "RPBE": -1.24}}]}, {"dose": "N2O", "sum": "1/2 CHCCHCC* + 8 N2O(g) + 1/2 CCHC* → 4 CO2(g) + 3/4 H2(g) + 8 N2(g)", "steps": [{"step": "CHCCHCC* → CCHCC* + CH*", "times": "1/2", "rev-vdW-DF2": [0.07, 1.22, 0.9, 3.1, 4.7], "r²SCAN+rVV10": [-0.01, 1.25, 0.6, 2.8, 4.4], "optB88-vdW": [0.07, 1.25, 0.6, 2.9, 4.4], "RPBE": [0.09, 1.24, 0.7, 2.9, 4.5], "bonds_at_the_saddle": "C–C 2.03 Å", "log10_prefactor": 13.8}, {"step": "CCHCC* → CHCC* + C*", "times": "1/2", "rev-vdW-DF2": [-0.09, 1.08, 2.1, 4.0, 5.4], "r²SCAN+rVV10": [-0.23, 1.12, 1.7, 3.7, 5.1], "optB88-vdW": [-0.09, 1.08, 2.1, 4.1, 5.4], "RPBE": [-0.04, 1.1, 1.9, 3.8, 5.2], "bonds_at_the_saddle": "C–C 2.04 Å", "log10_prefactor": 13.5}, {"step": "N2O(g) → N2O*", "times": "8", "rev-vdW-DF2": [-1.25, 0.0, 5.1, 5.0, 5.0], "r²SCAN+rVV10": [-1.47, 0.0, 5.1, 5.0, 5.0], "optB88-vdW": [-1.22, 0.0, 5.1, 5.0, 5.0], "RPBE": [-0.2, 0.0, 3.6, 3.3, 3.1]}, {"step": "CCHC* → CHC* + C*", "times": "1/2", "rev-vdW-DF2": [-0.33, 0.91, 4.3, 5.9, 7.1], "r²SCAN+rVV10": [-0.47, 0.86, 4.7, 6.3, 7.4], "optB88-vdW": [-0.3, 0.95, 3.9, 5.6, 6.8], "RPBE": [-0.27, 0.96, 3.7, 5.5, 6.7], "bonds_at_the_saddle": "C–C 1.90 Å", "log10_prefactor": 13.9}, {"step": "CHCC* → C2* + CH*", "times": "1/2", "values": "as above"}, {"step": "N2O* → N2* + O*", "times": "8", "rev-vdW-DF2": [-2.83, 0.04, 12.1, 12.2, 12.2], "r²SCAN+rVV10": [-2.99, 0.02, 12.3, 12.3, 12.4], "optB88-vdW": [-2.95, 0.04, 12.1, 12.2, 12.2], "RPBE": [-3.04, 0.08, 11.7, 11.9, 12.0], "bonds_at_the_saddle": "N–O 1.43 Å", "log10_prefactor": 12.6}, {"step": "CHC* → CH* + C*", "times": "1/2", "rev-vdW-DF2": [-0.3, 1.04, 2.1, 3.9, 5.3], "r²SCAN+rVV10": [-0.41, 1.07, 1.8, 3.7, 5.1], "optB88-vdW": [-0.32, 1.03, 2.2, 4.0, 5.4], "RPBE": [-0.26, 1.05, 2.0, 3.9, 5.2], "bonds_at_the_saddle": "C–C 2.12 Å", "log10_prefactor": 13.1}, {"step": "C2* + O* → CCO*", "times": "1/2", "rev-vdW-DF2": [0.15, 2.1, -9.1, -5.2, -2.5], "r²SCAN+rVV10": [0.38, 2.34, -11.6, -7.3, -4.2], "optB88-vdW": [0.06, 2.11, -9.2, -5.3, -2.5], "RPBE": [-0.3, 2.02, -8.3, -4.5, -1.9], "bonds_at_the_saddle": "C–O 1.78 Å", "log10_prefactor": 13.3}, {"step": "CCO* → CO* + C*", "times": "1/2", "rev-vdW-DF2": [-0.63, 0.38, 9.0, 9.6, 10.0], "r²SCAN+rVV10": [-0.81, 0.31, 9.7, 10.2, 10.6], "optB88-vdW": [-0.62, 0.43, 8.4, 9.2, 9.7], "RPBE": [-0.59, 0.44, 8.4, 9.1, 9.6], "bonds_at_the_saddle": "C–C 1.76 Å", "log10_prefactor": 13.0}, {"step": "N2* → N2(g)", "times": "8", "rev-vdW-DF2": [0.74, 0.74, 8.0, 9.2, 10.1], "r²SCAN+rVV10": [0.84, 0.84, 7.0, 8.4, 9.3], "optB88-vdW": [0.73, 0.73, 8.1, 9.3, 10.2], "RPBE": [0.31, 0.31, 12.6, 13.0, 13.1], "log10_prefactor": 15.8}, {"step": "CH* → C* + H*", "times": "3/2", "rev-vdW-DF2": [0.05, 0.84, 5.2, 6.6, 7.6], "r²SCAN+rVV10": [-0.04, 0.82, 5.4, 6.8, 7.8], "optB88-vdW": [0.11, 0.9, 4.6, 6.1, 7.2], "RPBE": [0.12, 0.9, 4.7, 6.2, 7.2], "bonds_at_the_saddle": "C–H 1.62 Å", "log10_prefactor": 14.1}, {"step": "C* + O* → CO*", "times": "7/2", "rev-vdW-DF2": [0.25, 2.28, -10.4, -6.1, -3.2], "r²SCAN+rVV10": [0.44, 2.51, -12.7, -8.1, -4.8], "optB88-vdW": [0.18, 2.3, -10.6, -6.3, -3.3], "RPBE": [-0.21, 2.21, -9.6, -5.5, -2.6], "bonds_at_the_saddle": "C–O 1.77 Å", "log10_prefactor": 13.9}, {"step": "CO* + O* → CO2*", "times": "4", "rev-vdW-DF2": [1.39, 1.67, -4.9, -1.8, 0.4], "r²SCAN+rVV10": [1.45, 1.85, -6.7, -3.3, -0.9], "optB88-vdW": [1.46, 1.68, -5.0, -1.9, 0.3], "RPBE": [1.5, 1.68, -4.9, -1.8, 0.3], "bonds_at_the_saddle": "O–C 1.69 Å", "log10_prefactor": 12.9}, {"step": "CO2* → CO2(g)", "times": "4", "rev-vdW-DF2": [0.5, 0.5, 10.9, 11.8, 12.4], "r²SCAN+rVV10": [0.74, 0.74, 8.3, 9.7, 10.6], "optB88-vdW": [0.45, 0.45, 11.4, 12.2, 12.8], "RPBE": [-0.37, 0.0, 13.0, 13.1, 13.1], "log10_prefactor": 16.2}, {"step": "2 H* → H2*, with no saddle by assumption", "times": "3/4", "values": "as above"}, {"step": "H2* → H2(g)", "times": "3/4", "values": "as above"}]}]}, "competing_reactions": {"fastest_steps_of_each_reactant_and_ligand": {"Ru(C6H6)(tmm)*": [{"step": "Ru(C6H6)(tmm)* → Ru(CH2C(CH)CH2)(C6H6)* + H*", "values": "as above"}, {"step": "Ru(C6H6)(tmm)* → Ru(cyclo[CCHCHCHCHCH])(tmm)* + H*", "rev-vdW-DF2": [-3.18, 0.7, 6.6, 7.6, 8.3], "r²SCAN+rVV10": [-3.56, 0.69, 6.6, 7.7, 8.4], "optB88-vdW": [-2.86, 0.78, 5.7, 6.9, 7.7], "RPBE": [-1.95, 0.75, 6.0, 7.2, 8.0], "bonds_at_the_saddle": "C–H 1.60 Å", "log10_prefactor": 13.7}, {"step": "Ru(C6H6)(tmm)* + O* → Ru(C6H6)* + CH2C(CH2)CH2O*", "note": "Its top isn't a converged saddle, but is held where a learned potential's was.", "rev-vdW-DF2": [-1.55, 5.1, 6.3, 7.1], "r²SCAN+rVV10": [-1.64, 0.79, 4.2, 5.6, 6.6], "optB88-vdW": [-1.51, 0.65, 5.7, 6.8, 7.6], "RPBE": [-1.25, 0.41, 8.3, 8.9, 9.4], "log10_prefactor": 12.5}, {"step": "Ru(C6H6)(tmm)* → Ru(C6H6)(tmm)(g)", "rev-vdW-DF2": [1.74, 1.74, -1.8, 1.4, 3.5], "r²SCAN+rVV10": [2.09, 2.09, -5.6, -1.8, 0.9], "optB88-vdW": [1.64, 1.64, -0.8, 2.2, 4.3], "RPBE": [-0.19, 0.0, 13.0, 13.1, 13.1], "log10_prefactor": 16.6}], "N2O*": [{"step": "N2O* → NO* + N*", "rev-vdW-DF2": [-2.16, 0.07, 12.2, 12.3, 12.4], "r²SCAN+rVV10": [-2.24, 0.1, 11.9, 12.1, 12.2], "optB88-vdW": [-2.15, 0.07, 12.2, 12.4, 12.4], "RPBE": [-2.19, 0.05, 12.4, 12.5, 12.5], "bonds_at_the_saddle": "N–N 1.62 Å", "log10_prefactor": 12.9}, {"step": "N2O* → N2* + O*", "values": "as above"}, {"step": "N2O* → N2O(g)", "rev-vdW-DF2": [1.25, 1.25, 3.3, 5.6, 7.2], "r²SCAN+rVV10": [1.47, 1.47, 1.0, 3.7, 5.6], "optB88-vdW": [1.22, 1.22, 3.7, 5.9, 7.5], "RPBE": [0.2, 0.2, 13.0, 13.1, 13.1], "log10_prefactor": 16.6}], "tmm*": [{"step": "tmm* → CH2C(CH)CH2* + H*", "rev-vdW-DF2": [0.2, 0.77, 6.4, 7.6, 8.4], "r²SCAN+rVV10": [0.14, 0.75, 6.6, 7.7, 8.5], "optB88-vdW": [0.34, 0.91, 5.0, 6.4, 7.4], "RPBE": [0.33, 0.88, 5.2, 6.6, 7.6], "bonds_at_the_saddle": "C–H 1.60 Å", "log10_prefactor": 14.4}, {"step": "tmm* + O* → CH2C(CH)CH2* + OH*", "rev-vdW-DF2": [0.93, 1.88, -5.0, -1.8, 0.5], "r²SCAN+rVV10": [0.95, 1.96, -5.8, -2.5, -0.1], "optB88-vdW": [1.04, 2.02, -6.5, -3.0, -0.6], "RPBE": [0.99, 1.97, -6.0, -2.6, -0.2], "bonds_at_the_saddle": "C–H 1.50 Å, H–O 1.24 Å", "log10_prefactor": 14.8}], "C6H6*": [{"step": "C6H6* → cyclo[CCHCHCHCHCH]* + H*", "rev-vdW-DF2": [0.28, 0.84, 5.3, 6.6, 7.6], "r²SCAN+rVV10": [0.26, 0.86, 5.0, 6.4, 7.4], "optB88-vdW": [0.35, 0.9, 4.6, 6.1, 7.1], "RPBE": [0.34, 0.89, 4.7, 6.2, 7.2], "bonds_at_the_saddle": "C–H 1.66 Å", "log10_prefactor": 14.0}, {"step": "C6H6* + O* → cyclo[CCHCHCHCHCH]* + OH*", "rev-vdW-DF2": [1.02, 1.84, -5.4, -2.2, 0.1], "r²SCAN+rVV10": [1.07, 1.99, -7.0, -3.5, -1.0], "optB88-vdW": [1.05, 1.88, -5.8, -2.5, -0.2], "RPBE": [1.01, 1.84, -5.4, -2.2, 0.1], "bonds_at_the_saddle": "C–H 1.52 Å, H–O 1.19 Å", "log10_prefactor": 14.0}, {"step": "C6H6* → C6H6(g)", "values": "as above"}]}, "the_precursor_alone": {"about": "One dose and purge of the precursor on the clean face at 400 °C, in rev-vdW-DF2's simulation.", "gases_given_off_less_taken_up_per_nm2": {"H2(g)": 7.4, "Ru(C6H6)(tmm)(g)": -2.1, "C6H6(g)": 0.92}, "left_on_each_nm2": {"CCHC*": 5.3}, "one_of_its_routes": "Ru(C6H6)(tmm)(g) → Ru(s) + C6H6(g) + 4/3 CCHC* + 7/3 H2(g)", "steps": [{"step": "Ru(C6H6)(tmm)(g) → Ru(C6H6)(tmm)*", "values": "as above"}, {"step": "Ru(C6H6)(tmm)* → Ru(CH2C(CH)CH2)(C6H6)* + H*", "values": "as above"}, {"step": "Ru(CH2C(CH)CH2)(C6H6)* → Ru(C6H6)* + CH2C(CH)CH2*", "values": "as above"}, {"step": "Ru(C6H6)* → Ru* + C6H6*", "values": "as above"}, {"step": "C6H6* → C6H6(g)", "values": "as above"}, {"step": "CH2C(CH)CH2* → CH2C(C)CH2* + H*", "values": "as above"}, {"step": "CH2C(C)CH2* → CH2C(C)CH* + H*", "values": "as above"}, {"step": "CH2C(C)CH* → CH2CC* + CH*", "times": "1/3", "rev-vdW-DF2": [-0.5, 0.8, 5.6, 7.0, 8.0], "r²SCAN+rVV10": [-0.6, 0.85, 5.0, 6.5, 7.6], "optB88-vdW": [-0.48, 0.77, 5.9, 7.2, 8.2], "RPBE": [-0.49, 0.66, 7.0, 8.2, 9.0], "bonds_at_the_saddle": "C–C 1.87 Å", "log10_prefactor": 14.0}, {"step": "CH2C(C)CH* → CH2C(C)C* + H*", "times": "2/3", "values": "as above"}, {"step": "CH2C(C)C* → CH2CC* + C*", "times": "2/3", "values": "as above"}, {"step": "CH2CC* → CH2C* + C*", "rev-vdW-DF2": [-0.57, 1.02, 2.2, 4.1, 5.4], "r²SCAN+rVV10": [-0.69, 1.01, 2.3, 4.1, 5.4], "optB88-vdW": [-0.57, 1.03, 2.1, 4.0, 5.3], "RPBE": [-0.53, 1.03, 2.1, 4.0, 5.3], "bonds_at_the_saddle": "C–C 2.02 Å", "log10_prefactor": 13.1}, {"step": "CH2C* → CHC* + H*", "rev-vdW-DF2": [-0.1, 0.81, 6.2, 7.5, 8.4], "r²SCAN+rVV10": [-0.18, 0.77, 6.6, 7.8, 8.7], "optB88-vdW": [0.03, 0.94, 4.8, 6.3, 7.4], "RPBE": [0.05, 0.93, 4.9, 6.4, 7.4], "bonds_at_the_saddle": "C–H 1.48 Å", "log10_prefactor": 14.6}, {"step": "CH* + C* → CHC*", "times": "1/3", "rev-vdW-DF2": [0.3, 1.35, -1.4, 1.1, 2.9], "r²SCAN+rVV10": [0.41, 1.48, -2.8, 0.0, 1.9], "optB88-vdW": [0.32, 1.36, -1.5, 1.1, 2.8], "RPBE": [0.26, 1.31, -0.9, 1.5, 3.2], "bonds_at_the_saddle": "C–C 2.12 Å", "log10_prefactor": 13.0}, {"step": "CHC* + C* → CCHC*", "times": "4/3", "values": "as above"}, {"step": "2 H* → H2*, with no saddle by assumption", "times": "7/3", "values": "as above"}, {"step": "H2* → H2(g)", "times": "7/3", "values": "as above"}, {"step": "Ru* → Ru(s)", "values": "as above"}]}, "by_thermodynamics": {"about": "Each reactant's most favourable overall reaction by itself or with the film, whatever its rate, among the calculated solids and this network's gases, by rev-vdW-DF2's free energy at 300 °C.", "Ru(C6H6)(tmm)": {"reaction": "Ru(C6H6)(tmm)(g) → Ru(s) + 7 C(s) + 3 CH4(g)", "electronic energy, and free energy at 200, 300 and 400 °C with each gas at 1 bar, in eV": {"rev-vdW-DF2": [-5.36, -6.56, -6.78, -6.99], "r²SCAN+rVV10": [-5.51, -6.7, -6.93, -7.14], "optB88-vdW": [-5.46, -6.66, -6.89, -7.1], "RPBE": [-4.43, -5.63, -5.85, -6.06]}, "agreement": "The functionals agree on the sign at 300 °C, where they differ by up to 1.08 eV, or 16% of its mean size."}, "N2O": {"reaction": "1/2 Ru(s) + N2O(g) → 1/2 RuO2(s) + N2(g)", "electronic energy, and free energy at 200, 300 and 400 °C with each gas at 1 bar, in eV": {"rev-vdW-DF2": [-2.04, -1.99, -1.97, -1.95], "r²SCAN+rVV10": [-2.28, -2.23, -2.21, -2.2], "optB88-vdW": [-2.26, -2.21, -2.19, -2.17], "RPBE": [-1.65, -1.6, -1.58, -1.56]}, "agreement": "The functionals agree on the sign at 300 °C, where they differ by up to 0.63 eV, or 32% of its mean size."}}, "decomposition_in_the_gas": {"method": "Single points in Gaussian bases in our DFT code, on PBE0-D3(BJ) structures, for the single steps that a search with the learned potential OrbMol-v2 found likeliest. Saddles have transition-state theory's rates, and bonds that break without one a ceiling, from rejoining at every collision. The rates are for 10 Pa of the vapour in 100 Pa of N2, and are forward ones alone, so less is lost where the products rejoin. Surfaces, chains and routes of several steps aren't counted, and can be far faster. Against 5 measured rates of silanes' and aluminium alkyls' eliminations at high pressure, the rates were off by a mean factor of 18.1 in ωB97M-V, 19.8 in PBE0-D3(BJ) and 86.0 in r²SCAN-D4. As free-energy barriers, in ωB97M-V, 8 differences between them of over 0.2 eV (0.68 on average) were 29% off, and 100% had the right sign. So ωB97M-V missed our pass mark (tenfold, with differences under 50% off and 85% right in sign). No transition metal's rate was checked, nor the slowing at low pressure. These rates aren't in the simulation.", "Ru(C6H6)(tmm)": {"fastest_at_400_°C": "Ru(C6H6)(tmm) → Ru(tmm) + C6H6", "doubts": ["Some of these results are doubtful; see the notes after them."], "log10 of a ceiling on the calculated channels' forward rate per second at 200, 300 and 400 °C": {"ωB97M-V": [-11.8, -6.5, -2.8], "PBE0-D3(BJ)": [-12.4, -7.0, -3.2], "r²SCAN-D4": [-13.9, -8.2, -4.2], "ωB97M(2)": [-18.7, -12.2, -7.6], "CCSD(T)": [-16.1, -10.0, -5.8]}, "notes_on_the_results": {"doubts": ["ωB97M-V's energy of Ru(C6H6)(tmm) → Ru(tmm) + C6H6 is 39 kJ/mol below CCSD(T)'s 324 (both electronic), so the main value is unsure.", "The energy of Ru(C6H6)(tmm) → Ru(tmm) + C6H6 by ωB97M(2) lies 44 kJ/mol outside the other functionals' 285 to 304 (all electronic). Either side may be wrong."]}}, "N2O": {"fastest_at_400_°C": "N2O → N2 + O", "doubts": ["Some of these results are doubtful; see the notes after them."], "log10 of a ceiling on the calculated channels' forward rate per second at 200, 300 and 400 °C": {"ωB97M-V": [-8.2, -5.2, -3.2], "PBE0-D3(BJ)": [-12.3, -8.5, -5.9], "r²SCAN-D4": [-14.2, -10.2, -7.3], "ωB97M(2)": [-8.5, -5.5, -3.4], "CCSD(T)": [-7.4, -4.6, -2.6]}, "notes_on_the_results": {"doubts": ["The fastest channel, N2O → N2 + O, needs a change of spin, so its real rate may be lower by many powers of ten."]}}}}, "simulated_growth": {"about": "Simulated every 25 °C. Growth is the metal's atoms a nm² in the last cycle, and counts from 0.15. It's unlimited, as in chemical vapour deposition, if it's over 30 or if a dose of the precursor by itself still deposits over a quarter as much after 200 to 1,900 s of it, on the shared steps, which lack any traps or routes that this cycle's add. That deposit may then still be changing, by tenfold or more. What one reactant deposits otherwise is named at about that share, and etching is a net loss of the metal. Such rates assume an endless supply of gas. Self-limited growth needn't be saturated, since the cycle may clear the residues that stop a reactant by itself. A window is where growth is self-limited, the metal's share of the deposit is within 9 at.% of the film's, the precursor doesn't go on depositing with its residues, and no foreign solid is named. One is named only if it's favoured at the end of every dose (in unlimited growth, of the precursor's), among the elements and the incomplete set of compounds, nearly all binary, that were calculated. The face also has to hold over one atom a nm² of each of its foreign elements, even if only in whole ligands, so a solid may be favoured within a window too. Of several, the one that gains most for each of its atoms is named, though another may be more stable. All four functionals put every checked deposition from a halide, a carbonyl or RuO4 too far uphill, by about half of its enthalpy's mean size, so a lack of growth, or etching, may be false even where they agree.", "doubt": "The precursor's carbon has no sink in the model's main runs, so any that stays shuts the face, and limits the growth by assumption. A lack of deposition by the precursor alone, or a window's upper end, is therefore no sign that it's stable. In the other limit, if its carbon can also become graphite with no barrier, which may be too easy, the precursor alone first goes on depositing at 275 °C in rev-vdW-DF2. Only bare C atoms and chains become graphite, so any other fragments can jam the face, and delay that by over 100 K. Whether rev-vdW-DF2 has a window rests on which adsorbates are assumed to crowd each other.", "rev-vdW-DF2": {"outcomes": {"50 to 225 °C": "no growth of Ru, with solid C favoured", "250 to 275 °C": "self-limited growth, with solid C favoured", "300 to 625 °C": "self-limited growth", "650 °C": "etching"}, "°C": [100, 150, 200, 250, 300, 350, 400], "Ru in a cycle": [0, 0, 0, 0.3, 3.9, 4.3, 4.1], "Ru from the precursor alone, with no sink for its carbon": [0, 0, 0, 0, 0, 0, 0], "Ru from the precursor alone, if its residues can form solids, and its carbon graphite, with no barrier": [0, 0, 0.0085, 0, 5.3, 26, 970], "C left in broken ligands by its first dose": [14, 14, 14, 15, 15, 16, 16], "at_225_°C_where_the_cycles_give_no_growth": {"left_on_each_nm2": {"O*": 13, "CHCCHCC*": 2.8, "CCHC*": 0.98, "N*": 0.28}, "most_limiting_step": "C* + O* → CO*, in the dose and purge of N2O. Its barrier on the bare face is 2.28 eV. Made ten times faster both ways, it raises the growth a few cycles later from 0.046 to 0.32, the most of 38 tried that pile up no residue. Over the last 20 of 200 more cycles the mean growth is 0.33 with that haste, and 0.048 without."}}, "r²SCAN+rVV10": {"outcomes": {"50 to 250 °C": "no growth of Ru, with solid C favoured", "275 to 325 °C": "self-limited growth, with solid C favoured", "350 to 650 °C": "self-limited growth"}, "°C": [100, 150, 200, 250, 300, 350, 400], "Ru in a cycle": [0, 0, 0, 0.01, 1.1, 4.2, 4.5], "Ru from the precursor alone, with no sink for its carbon": [0, 0, 0, 0, 0, 0, 0], "Ru from the precursor alone, if its residues can form solids, and its carbon graphite, with no barrier": [0, 0, 0, 2.9, 4.7, 5.8, 29], "C left in broken ligands by its first dose": [13, 12, 12, 14, 15, 15, 16], "at_250_°C_where_the_cycles_give_no_growth": {"left_on_each_nm2": {"O*": 14, "CCHC*": 2.2, "CHCCHCC*": 2.0, "N*": 0.062}, "most_limiting_step": "C* + O* → CO*, in the dose and purge of N2O. Its barrier on the bare face is 2.51 eV. Made ten times faster both ways, it raises the growth a few cycles later from 0.01 to 0.23, the most of 30 tried that pile up no residue. Over the last 20 of 200 more cycles the mean growth is 0.22 with that haste, and 0.0073 without."}}, "optB88-vdW": {"outcomes": {"50 to 250 °C": "no growth of Ru, with solid C favoured", "275 to 300 °C": "self-limited growth, with solid C favoured", "325 to 625 °C": "self-limited growth", "650 °C": "etching"}, "°C": [100, 150, 200, 250, 300, 350, 400], "Ru in a cycle": [0, 0, 0, 0.12, 2.6, 3.7, 3.9], "Ru from the precursor alone, with no sink for its carbon": [0, 0, 0, 0, 0, 0, 0], "Ru from the precursor alone, if its residues can form solids, and its carbon graphite, with no barrier": [0, 0, 0, 0, 5.0, 80, 2200], "C left in broken ligands by its first dose": [15, 14, 15, 15, 15, 16, 16], "at_250_°C_where_the_cycles_give_no_growth": {"left_on_each_nm2": {"O*": 12, "CHCCHCC*": 2.6, "CCHC*": 1.1, "C*": 0.13}, "most_limiting_step": "C* + O* → CO*, in the dose and purge of N2O. Its barrier on the bare face is 2.30 eV. Made ten times faster both ways, it raises the growth a few cycles later from 0.12 to 0.58, the most of 33 tried that pile up no residue. Over the last 20 of 200 more cycles the mean growth is 0.57 with that haste, and 0.12 without."}}, "RPBE": {"outcomes": {"50 to 525 °C": "no growth of Ru", "550 to 650 °C": "etching"}, "°C": [100, 150, 200, 250, 300, 350, 400], "Ru in a cycle": [0, 0, 0, 0, 0, 0, 0], "Ru from the precursor alone, with no sink for its carbon": [0, 0, 0, 0, 0, 0, 0], "Ru from the precursor alone, if its residues can form solids, and its carbon graphite, with no barrier": [0, 0, 0, 0, 0, 0, 0], "C left in broken ligands by its first dose": [0, 0, 0, 0, 0.012, 0.025, 0.049], "at_400_°C_where_the_cycles_give_no_growth": {"left_on_each_nm2": {"O*": 8.8, "N*": 0.05}, "most_limiting_step": "Ru(C6H6)(tmm)* → Ru(CH2C(CH)CH2)(C6H6)* + H*, in the dose and purge of Ru(C6H6)(tmm). Its barrier on the bare face is 0.40 eV. Made ten times faster both ways, it raises the growth a few cycles later from -0.00082 to 0.048, the most of 38 tried that pile up no residue. Over the last 20 of 200 more cycles the mean growth is 0.048 with that haste, and -0.00091 without."}}, "rev-vdW-DF2, if every adsorbate crowds every other": {"50 to 350 °C": "no growth of Ru, with solid C favoured", "375 °C": "no growth of Ru, with solid RuO2 favoured", "400 °C": "self-limited growth, with solid C favoured", "425 to 475 °C": "no growth of Ru, with solid RuO2 favoured", "500 °C": "etching, with solid RuO2 favoured", "525 to 650 °C": "etching"}}, "one_simulated_cycle": {"about": "Cycle 7 of rev-vdW-DF2's simulation at 350 °C, on each nm². Only the largest amounts are given.", "doses": [{"dose": "Ru(C6H6)(tmm)", "gases_given_off_less_taken_up": {"H2(g)": 11, "Ru(C6H6)(tmm)(g)": -4.3, "C6H6(g)": 4.0, "CO2(g)": 2.1, "CO(g)": 2.1, "HCN(g)": 0.33, "H2O(g)": 0.33}, "left_after_its_purge": {"O*": 6.7, "CCHC*": 2.5, "CHCCHCC*": 1.3, "C*": 0.53}}, {"dose": "N2O", "gases_given_off_less_taken_up": {"N2O(g)": -36, "N2(g)": 36, "CO2(g)": 14, "H2(g)": 2.6, "NO(g)": 0.33, "CO(g)": 0.29, "H2O(g)": 0.06}, "left_after_its_purge": {"O*": 14, "CN*": 0.33}}]}, "simulated_window_up_to_400_°C": {"rev-vdW-DF2": "300 to 400 °C", "r²SCAN+rVV10": "350 to 400 °C", "optB88-vdW": "325 to 400 °C", "RPBE": "none", "agreement": "The functionals disagree on whether there is one.", "rev-vdW-DF2, if every adsorbate crowds every other": "none", "what the precursor's own deposition leaves of each window if its carbon can also become graphite with no barrier": {"rev-vdW-DF2": "none", "r²SCAN+rVV10": "none", "optB88-vdW": "none"}, "caveat": "Within rev-vdW-DF2's window, a long dose of the precursor by itself favours solid C. It might go on decomposing on that solid, which the model can't show, so a real window may end far lower.", "solids_within_a_cycle": "At 350 °C rev-vdW-DF2 favours solid C after Ru(C6H6)(tmm), by 0.69 eV an atom; and RuO2 after N2O, by 0.03 eV an atom. The model keeps such atoms on top, for another dose to remove, so a real film may be less pure, or that solid.", "self-limited growth, without the window's other conditions": {"rev-vdW-DF2": "250 to 400 °C", "r²SCAN+rVV10": "275 to 400 °C", "optB88-vdW": "275 to 400 °C", "RPBE": "none"}}}